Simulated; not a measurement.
{"formula": "Cu2BeGeTe4", "space_group": "I-4", "property": "refractive index and optical absorption", "method": {"name": "r²SCAN+rVV10 by independent particles, moved to HSE06's gap, without excitons, local fields, phonons or spin–orbit coupling", "program": "dft", "known_error": "In our tests on 54 crystals with direct gaps over 1.2 eV, it missed the refractive index measured below the gap by 3% on average, while Abbe numbers were about a quarter too high, and absorption near the edge was often only half the measured."}, "notes": ["The onsets share the error of HSE06's gap. In our tests on 80 compounds of Cu or Ag, HSE06 missed the measured gap by 0.35 eV on average, and was usually too narrow.", "The remaining notes are on the crystal's structure and ground state.", "r²SCAN+rVV10 puts Cu's and Ag's filled d levels too high, so such a compound's gap is typically 0.6 to 1.1 eV too narrow, and can close.", "With spin–orbit coupling a gap in r²SCAN+rVV10 is usually too narrow, so it needn't be nearer the real one than the gap without."], "caution": "Some of these results are doubtful; see the notes after them.", "structure": {"cell": {"a": 5.9, "c": 11.6}, "sites": [["Cu", "2a", 0, 0, 0], ["Cu", "2c", 0, 0.5, 0.25], ["Be", "2b", 0, 0, 0.5], ["Ge", "2d", 0, 0.5, 0.75], ["Te", "8g", 0.237, 0.2483, 0.3821]], "relaxed_in": "r²SCAN+rVV10", "starting_structure": "a calculated one, made by putting other elements into a structure from the Materials Project or the Crystallography Open Database and relaxing it with the learned potential PET-OMat"}, "values": {"refractive_index_at_long_wavelengths": 3.47, "electronic_permittivity": 12.0, "refractive_index_at_589_nm": 2.94, "refractive_index_at_589_nm_by_polarisation": {"across c": 2.97, "along c": 2.89}, "birefringence_at_long_wavelengths": 0.018, "birefringence_at_589_nm": 0.084, "abbe_number": null, "onset_of_direct_absorption_at_1_per_μm_eV": 1.08, "onset_above_band_gap_eV": 0.4, "onset_of_direct_absorption_at_10_per_μm_eV": 1.55, "direct_absorption_at_589_nm_per_μm": 34, "efficiency_of_an_ideal_solar_cell_0.5_μm_thick_by_direct_absorption_percent": 16.3}, "ground_state": {"method": "r²SCAN+rVV10", "program": "dft", "energy_above_hull_meV_per_atom": 10, "magnetic_order": "none"}, "notes_on_the_results": {"notes": ["Every transition is moved up by 0.54 eV, which makes the least direct gap 1.03 eV, as in HSE06. The band gap in HSE06 is 0.68 eV, and without phonons nothing is absorbed between the two.", "The transition across r²SCAN+rVV10's least direct gap, at Γ, is allowed: its Kane energy 2|p|²/m is 1.6 eV, as a mean over polarisations (0.00 across c and 4.8 along c). Another strong transition lies only 0.03 eV higher, and isn't counted.", "The polarisations' onsets lie close together: their spread, from where one reaches 1 per μm to where all do, is 0.04 eV.", "Up to 8 eV, the mean ε₂, smoothed, has peaks of 13 at 1.9 eV, 10 at 3.6 eV, 12 at 4.7 eV and 11 at 6.5 eV.", "Light of 589 nm lies above the direct gap, so the index there is the real part of a complex one, which we haven't tested and which can change fast with the wavelength. The mean index doesn't rise from 656 nm to 486, where it is 3.70 and 2.83, so it has no Abbe number.", "Sunlight (AM1.5G) offers 61.1 mA/cm² above the band gap of 0.68 eV, of which a film 500 nm thick on a mirror, with no reflection at its front, absorbs 44.5. With only the radiative loss of a perfect absorber with that gap, a film's efficiency would be 16.3%. That counts only direct absorption. With so indirect a gap a real film also absorbs with a phonon's help, as silicon does, and could be far more efficient. That is as uncertain as the absorption near the edge.", "The shift exceeds the gap that it corrects, so the strength of the absorption near the edge is uncertain.", "Spin–orbit coupling, which is left out, narrows the least direct gap by 0.24 eV, and may move the onsets by as much. A solar cell's efficiency could be far from this one."]}, "run_times": {"this_property": ["HSE06 single point with band energies (8 atoms, 75 k-points, bands at 2 k-points): 67 s on 16 vCPUs (AMD EPYC).", "HSE06 single point (8 atoms, 75 k-points): 41 s on 16 vCPUs (Intel Xeon).", "r²SCAN+rVV10 single point with independent-particle optics, 2 runs (8 atoms, 144 k-points): 40 s (1 k-point for the optics, 11 empty bands) and 7.8 min (38 empty bands) on 4 vCPUs (AMD EPYC).", "Together these used 63 vCPU-minutes."]}}